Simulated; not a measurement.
{"subject": "a clean grain boundary", "material": "Cu (fcc)", "boundary": "Σ35 (513)[11-2] symmetric tilt boundary", "method": "Plane-wave PAW DFT in our DFT code, at 0 K, without vibrations or spin–orbit coupling. The cell is a periodic bicrystal of 40 atoms, with two equivalent boundaries about 12 Å apart. r²SCAN relaxed its atoms (to 0.01 eV/Å, from a shaken start in place of the program's test for saddles) and its third vector, with the other two held at r²SCAN's bulk lattice. The boundary's energy is the bicrystal's excess over the perfect crystal, on the same k-points in the plane. The work of separation is the energy to part one boundary into two faces in the same repeat, so it has no plastic work and no larger reconstruction. The faces are as the cut leaves them, and may keep part of the boundary. r²SCAN relaxed the faces on a coarser mesh, and their energy is on the bicrystal's. The values in PBEsol and RPBE are single points on r²SCAN's structures, scaled evenly to each method's own bulk volume. The bicrystal's mesh has 567 k-points, a Gaussian smearing of 0.15 eV is extrapolated to none, and the smooth cutoff's middle is 450 eV in r²SCAN, 450 eV in PBEsol and 450 eV in RPBE. The search for lower electronic states was on for these energies.", "search": "Potentials only proposed the structures. 1,346 trials, many with annealing, varied the grains' slide and the boundary's number of atoms, in repeats of up to 3 coincidence cells. Most ran on the learned potential NEP89, and the learned potential PET-MAD ranked the best. The first two searches, which were independent, ended on the same energy. r²SCAN relaxed 2 candidates, and this is the lowest that ended soundly, or the simplest within 0.003 J/m² plus 0.7% of it. The cut is the weakest that the potential found among 23 flat and wavy ones.", "lab_check": "This sort missed its lab check, of clean boundaries in metals. The median of three of our higher-energy boundaries stood for a polycrystal. The energies were measured hot, and ours are at 0 K. Works of separation are unchecked.", "our_tests": "These are of samples from all our crystals. Of 62 boundaries searched again, about three times as long and from other seeds, 4 fell by 3 to 5% in energy and no other by over 1%. In 30, grains 1.7 times as thick changed the energy by 1.3% on average (at most 6.5%), and the excess volume by 0.03 Å (10% of its mean). Relaxing 13 again, with no symmetry and the program's own tolerances and test for saddles, left 12 within 0.5%, while one grain of the other transformed. On six, VASP's r²SCAN was within 3% of our DFT code's in the work of separation, and in the energy within 4%, or 0.003 J/m² for a twin of 0.02.", "geometry": {"relation": "The upper grain is the lower one turned by 180° about the boundary's normal.", "disorientation_deg": 34.0, "lower_grain's_directions": {"x": "[11-2]", "y": "[-5 13 4]"}, "r²SCAN_lattice_constants_A": [3.576, 3.576, 3.576], "in_series": ["symmetric tilt about [11-2], at 122.9° (the tilt angle, which is 0° on (1-10))"]}, "boundary_energy_J_m2": {"r²SCAN": 0.798, "PBEsol": 0.828, "RPBE": 0.644}, "work_of_separation_J_m2": {"r²SCAN": 3.01, "PBEsol": 3.18, "RPBE": 2.12}, "agreement": "The methods agree on the sign of the boundary's energy, and span 23% of r²SCAN's value. The methods agree on the sign of the work of separation, and span 35% of r²SCAN's value.", "r²SCAN_form": {"about": "A bond joins atoms within 3.05 Å. An atom is disturbed if its nearest shells, of twelve or more atoms, lie, as a root mean square, over a tenth of the shortest bond from their places in either grain. A hole's radius is the distance from its middle to the nearest nucleus. Counts are for one boundary.", "excess_volume_A3_per_A2": 0.25, "repeat_in_coincidence_cells": 1, "repeat's_area_A2": 18.9, "the_boundary's_plane_is": "a mirror", "disturbed_atoms_per_nm2": 31.7, "net_bonds_missing_per_nm2": 5.3, "bonds_cut_in_separation_per_nm2": 63.5, "shortest_distances_A": {"bicrystal": {"Cu–Cu": 2.34}, "bulk": {"Cu–Cu": 2.53}}, "roomiest_hole's_radius_A": {"bicrystal": 1.87, "bulk": 1.79}}, "r²SCAN_sites": {"about": "The 6 most disturbed of the boundary's unlike sites, and then the bulk's.", "columns": ["element", "height_over_the_boundary_A", "in_each_repeat", "bonds", "shortest_bond_A", "mean_bond_A", "voronoi_volume_A3", "bader_charge_e"], "rows": [["Cu", 0.0, 1, 10, 2.38, 2.47, 11.5, -0.06], ["Cu", 0.0, 1, 14, 2.46, 2.72, 13.2, 0.07], ["Cu", 1.17, 2, 11, 2.34, 2.5, 11.4, -0.04], ["Cu", 1.49, 2, 12, 2.45, 2.61, 12.5, 0.04], ["Cu", 2.32, 2, 12, 2.38, 2.54, 11.4, -0.02], ["Cu", 2.78, 2, 12, 2.43, 2.56, 11.8, 0.02], ["Cu", "bulk", null, 12, 2.53, 2.53, 11.4, 0.0]]}, "r²SCAN_structure": {"about": "The relaxed bicrystal, in Cartesian Å. One boundary lies at z = 12.34, and the other at about 0.", "cell": [[4.379, 0.0, 0.0], [-0.73, 4.318, 0.0], [0.0, 0.0, 24.682]], "atoms": ["Cu 2.03 3.94 0.00", "Cu 0.49 0.89 0.00", "Cu -0.07 3.01 1.17", "Cu 2.19 1.82 1.49", "Cu -0.04 0.76 2.32", "Cu 1.48 3.95 2.78", "Cu 3.63 2.84 3.50", "Cu 1.47 1.73 4.02", "Cu 3.64 0.62 4.69", "Cu 0.74 3.83 5.24", "Cu 2.91 2.71 5.89", "Cu 0.74 1.61 6.45", "Cu 2.91 0.49 7.10", "Cu 0.01 3.70 7.65", "Cu 2.18 2.59 8.32", "Cu 0.02 1.48 8.85", "Cu 2.16 0.37 9.56", "Cu 3.69 3.56 10.02", "Cu 1.45 2.50 10.85", "Cu 3.72 1.31 11.17", "Cu 1.62 0.37 12.34", "Cu 3.16 3.43 12.34", "Cu 3.72 1.31 13.51", "Cu 1.45 2.50 13.83", "Cu 3.69 3.56 14.66", "Cu 2.16 0.37 15.12", "Cu 0.02 1.48 15.84", "Cu 2.18 2.59 16.36", "Cu 0.01 3.70 17.03", "Cu 2.91 0.49 17.58", "Cu 0.74 1.61 18.23", "Cu 2.91 2.71 18.79", "Cu 0.74 3.83 19.44", "Cu 3.64 0.62 19.99", "Cu 1.47 1.73 20.67", "Cu 3.63 2.84 21.19", "Cu 1.48 3.95 21.90", "Cu -0.04 0.76 22.36", "Cu 2.19 1.82 23.19", "Cu -0.07 3.01 23.51"]}, "run_times": ["search for the boundary's low forms, on the learned potential NEP89 (in LAMMPS) and the learned potential PET-MAD, 2 runs: 295 to 331 s each on 16 vCPUs (AMD EPYC, Intel Xeon).", "r²SCAN relaxation of the bulk, in our DFT code (1 atoms): 13 s on 16 vCPUs (AMD EPYC).", "r²SCAN relaxation of one form of the boundary, with single points of it and of the perfect crystal, in our DFT code, 2 runs (40 atoms): 256 to 309 s each on 16 vCPUs (AMD EPYC).", "r²SCAN single points of the bicrystal and the perfect crystal, in our DFT code (40 atoms): 407 s on 16 vCPUs (AMD EPYC).", "search for the weakest cut, on the learned potential PET-MAD (40 atoms): 69 s on 16 vCPUs (AMD EPYC).", "r²SCAN relaxation and single point of the cleaved cell, in our DFT code (40 atoms): 447 s on 16 vCPUs (AMD EPYC).", "PBEsol relaxation of the bulk, in our DFT code (1 atoms): 12 s on 16 vCPUs (AMD EPYC).", "PBEsol single points of the bicrystal and the perfect crystal, in our DFT code (40 atoms): 330 s on 16 vCPUs (AMD EPYC).", "PBEsol single point of the cleaved cell, in our DFT code (40 atoms): 227 s on 16 vCPUs (AMD EPYC).", "RPBE relaxation of the bulk, in our DFT code (1 atoms): 13 s on 16 vCPUs (AMD EPYC).", "RPBE single points of the bicrystal and the perfect crystal, in our DFT code (40 atoms): 281 s on 16 vCPUs (AMD EPYC).", "RPBE single point of the cleaved cell, in our DFT code (40 atoms): 223 s on 16 vCPUs (AMD EPYC)."]}